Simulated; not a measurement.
{"formula": "Cs2KNa2ReO6", "space_group": "C2/m", "property": "band gap", "method": {"name": "HSE06, without phonons or spin–orbit coupling, but for the values that name the coupling", "program": "dft", "known_error": "In our tests on 25 oxides of early transition metals to which it gave 2 to 4 eV, HSE06 missed the measured gap, mostly an edge of absorption, by 0.4 eV on average, and was usually too wide."}, "notes": ["The change that spin–orbit coupling makes to the gap is from HSE06 made self-consistent with it.", "Coordinates of k are in the reciprocal axes of the conventional cell."], "structure": {"cell": {"a": 6.565, "b": 12.554, "c": 5.696, "beta": 107.75}, "sites": [["Cs", "4g", 0, 0.177, 0], ["K", "2c", 0, 0, 0.5], ["Na", "4h", 0, 0.3891, 0.5], ["Re", "2b", 0, 0.5, 0], ["O", "4i", 0.3092, 0, 0.1927], ["O", "8j", 0.1648, 0.3934, 0.2082]], "relaxed_in": "r²SCAN", "starting_structure": "a calculated one from the Open Quantum Materials Database"}, "values": {"band_gap_eV": 3.6, "gap_type": "indirect", "valence_top_at": "zone-boundary point k = (0, 0, 0.5)", "conduction_bottom_at": "Γ", "least_direct_gap_eV": 3.68, "least_direct_gap_at": "Γ", "band_gap_with_spin_orbit_eV": 3.55, "least_direct_gap_with_spin_orbit_eV": 3.63}, "ground_state": {"method": "r²SCAN", "program": "dft", "energy_above_hull_meV_per_atom": 48, "band_gap_eV": 2.62, "band_gap_with_spin_orbit_eV": 2.57, "magnetic_order": "none"}, "run_times": {"this_property": ["HSE06 single point with band energies, 2 runs (12 atoms): 9 s (3×3×3 k-mesh, bands at 1 k-point) and 14 s (40 k-points, bands at 5 k-points) on 16 vCPUs (Intel Xeon).", "HSE06+SOC single point with band energies (12 atoms, 3×3×3 k-mesh, bands at 1 k-point): 46 s on 16 vCPUs (Intel Xeon).", "Together these used 18 vCPU-minutes."]}}